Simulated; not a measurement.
{"property": "binding energies and charge levels of a defect pair", "host": "zinc-blende InP", "formula": "InP", "space_group": "F-43m", "defect": "Si on a site of In next to a vacancy of In", "symbol": "Si_In–v_In", "method": "The defects' values and the gaps are calculated by DFT, and not measured. The main ones are the hybrid HSE06's, with r²SCAN's beside them where those were obtained. The program is the DFT code (and for some runs version 0.2.0), a plane-wave PAW code, at 420 eV, with one mean-value k-point in each supercell. In every functional the cell is held at r²SCAN's lattice, and the host's sites and the distances between them are r²SCAN's. At each charge r²SCAN relaxed many starts in the small cell (sites, bonds made or broken, spins and random moves), and the best of those in the main cell. HSE06 then relaxed the best few at the charges that might be stable, with further starts where a carrier might settle on one atom. In the main cell the lowest states' energies add r²SCAN's change from that k-point to a 2×2×2 mesh. Charged cells have Kumagai and Oba's correction (Phys. Rev. B 89, 195205), by our own code, with the static permittivity. Band edges are the perfect crystal's in the same functional, a hybrid's from a coarse mesh plus r²SCAN's change to a fine one, and they aren't shifted to the measured gap. As a check of the size, r²SCAN's lowest structures were relaxed again in the large cell. There is no spin–orbit coupling, dispersion term or vibrational energy. Each run's spin is collinear and fixed. Open shells with no net spin were tried only on dangling bonds in a covalent crystal, or where some moments had turned over by themselves. Holes on separate anions were mostly tried only with parallel spins, so their net spin is undecided.", "known_error": "Against 60 measured levels of pairs, most of them in Si and none a deep one in an oxide, this method's HSE06 missed by 0.09 eV on average and by at most 0.42, so close levels or spins may be in the wrong order, and 14 of the 60 came out metastable or at or beyond a band's edge. Against 18 measured binding energies HSE06 missed by 0.21 eV on average and by at most 0.74, nearly always binding too strongly. Other functionals' values weren't checked against measurements. Levels in wide-gap oxides and nitrides are probably less sure, since they move with the share of exact exchange. The large cell moved about 95% of r²SCAN's levels and bindings by 0.09 eV or less, though it tends to move a layered host's further. Searching 61 defects again, with three times the random moves, found a lower state in HSE06 for 5 of them, by 0.2 to 0.5 eV, and at 7 of 183 stable charges.", "definitions": "The two parts are nearest neighbours of their kinds of site, and an interstitial lies beside its partner or on an atom beside it. A binding energy is the separate parts' energy less the pair's, so it's positive where they attract. At a fixed charge the parts share it in the cheapest way that their counted states allow, which may leave a hole (h⁺) or an electron (e⁻) to the crystal. At a given Fermi level each has its own stable charge, and electrons come and go at that level. A neutral defect is the lowest of its neutral state and its charged ones with their carriers given to the crystal, at the band's edge or self-trapped. Each charge has the lowest sites, shape and spin that were found for it, so a level may join states on unlike sites. Levels are thermodynamic. Stable charges, structures and unlabelled values are HSE06's. A level at or just beyond an edge is of a localised state, and may lie inside the real gap, above all where HSE06's is too narrow. Another functional's values are for the same charges, from its own valence band, and may lie outside its own gap. They're left out where no such state was obtained in it, or its lowest isn't counted. A state isn't counted if a carrier has over 30% of its weight spread on the far half of the atoms, so shallow, hydrogen-like levels are missing, and such a donor or acceptor shows as charged across the gap. Nor is one in which the host breaks down at an extreme charge, by joining its anions with more holes than the parts bring or by further atoms leaving their sites, though most that have a milder charge's shape do count, as do most pairs with v_O at +2. Such states weren't searched in full. A state's energy is its cell's less the perfect cell's, with its electrons exchanged at the valence band's top and no reservoir for its atoms. Its nearest atoms are in Å from its middle. An atom's moment is the spin in its share of the cell, which can be a neighbour's dangling bond's. A small v is a vacancy.", "notes_with_values_in_HSE06_unless_they_name_another_method": ["Some of these results are doubtful; see the notes after them."], "band_gap_eV": {"HSE06": 1.35, "r2SCAN": 1.03}, "binding_energies": {"at_fixed_charge": [{"reaction": "Si_In(+1) + v_In(0) → Si_In–v_In(+1)", "binding_eV": {"HSE06": 0.07, "r2SCAN": 0.11, "r2SCAN_in_the_large_cell": 0.09}}, {"reaction": "Si_In(+1) + v_In(-1) → Si_In–v_In(0)", "binding_eV": {"HSE06": 0.53, "r2SCAN": 0.53, "r2SCAN_in_the_large_cell": 0.54}}, {"reaction": "Si_In(+1) + v_In(-2) → Si_In–v_In(-1)", "binding_eV": {"HSE06": 0.73, "r2SCAN": 0.71, "r2SCAN_in_the_large_cell": 0.71}}, {"reaction": "Si_In(+1) + v_In(-3) → Si_In–v_In(-2)", "binding_eV": {"HSE06": 0.94, "r2SCAN": 0.91, "r2SCAN_in_the_large_cell": 0.9}}], "by_fermi_level_in_HSE06": [{"fermi_level": "the valence band's top", "reaction": "Si_In(+1) + v_In(0) → Si_In–v_In(+1)", "binding_eV": {"HSE06": 0.07}}, {"fermi_level": "mid-gap", "reaction": "Si_In(+1) + v_In(-2) → Si_In–v_In(-1)", "doubt": "Undecided, since in HSE06 it would move by -0.5 eV with the rearranged states that aren't counted.", "binding_eV": {"HSE06": 0.73}}, {"fermi_level": "the conduction band's bottom", "reaction": "Si_In(+1) + v_In(-3) → Si_In–v_In(-2)", "binding_eV": {"HSE06": 0.94}}], "between_neutral_defects_in_HSE06": {"binding_eV": {"HSE06": 1.26}, "with_their_carriers_in_the_crystal": ["Si_In(+1)"]}, "further_apart_in_r2SCAN": {"charge": -2, "about": "Some pairings beyond nearest neighbours, on the nearest pair's kinds of site, each relaxed once at its spin, with no search. A negative energy means that it's bound more strongly.", "pairings": [{"sites_apart_Å": 5.91, "energy_above_the_nearest_pair_eV": {"r2SCAN": 0.29}}]}}, "stable_charges_in_HSE06": [1, 0, -1, -2], "charge_transition_levels": [{"transition": "(+1/0)", "above_valence_band_eV": {"HSE06": 0.16, "r2SCAN": -0.1, "r2SCAN_in_the_large_cell": -0.12}, "below_conduction_band_in_HSE06_eV": 1.19}, {"transition": "(0/-1)", "above_valence_band_eV": {"HSE06": 0.44, "r2SCAN": 0.26, "r2SCAN_in_the_large_cell": 0.28}, "below_conduction_band_in_HSE06_eV": 0.91}, {"transition": "(-1/-2)", "above_valence_band_eV": {"HSE06": 0.76, "r2SCAN": 0.5, "r2SCAN_in_the_large_cell": 0.5}, "below_conduction_band_in_HSE06_eV": 0.6}], "parts_alone": {"Si_In": {"stable_charges_in_HSE06": [1], "charge_transition_levels": []}, "v_In": {"stable_charges_in_HSE06": [0, -1, -2, -3], "charge_transition_levels": [{"transition": "(0/-1)", "above_valence_band_eV": {"HSE06": 0.62, "r2SCAN": 0.32, "r2SCAN_in_the_large_cell": 0.33}, "below_conduction_band_in_HSE06_eV": 0.73}, {"transition": "(-1/-2)", "above_valence_band_eV": {"HSE06": 0.64, "r2SCAN": 0.45, "r2SCAN_in_the_large_cell": 0.46}, "below_conduction_band_in_HSE06_eV": 0.71}, {"transition": "(-2/-3)", "above_valence_band_eV": {"HSE06": 0.96, "r2SCAN": 0.7, "r2SCAN_in_the_large_cell": 0.69}, "below_conduction_band_in_HSE06_eV": 0.39}]}}, "states": [{"method": "HSE06, with r²SCAN's change to the finer mesh in its energy", "charge": 2, "stable_for_fermi_levels_eV": null, "net_spin_μB": 2, "structure": "One P lies between the sites, with 1 P at 2.24 Å, 1 Si at 2.25 Å and 2 In at 2.69 Å. One Si lies on a 4-fold site of In, with 4 P at 2.25 to 2.27 Å. A 4-fold site of In is empty, 3.52 Å from the P and 4.19 Å from the Si. A 4-fold site of P is empty, 1.02 Å from the P and 2.72 Å from the Si. The two empty sites are 2.56 Å apart. Those two atoms are 2.25 Å apart. Of the host's other atoms, these have drawn apart: In–P from 2.56 to 4.00 Å. Its largest moments, in μB, are 0.76 on P and 0.75 on P.", "energy_eV": {"HSE06": 10571.776}, "of_which_Kumagai_Oba_correction_eV": 0.109}, {"method": "HSE06, with r²SCAN's change to the finer mesh in its energy", "charge": 1, "stable_for_fermi_levels_eV": [0.0, 0.16], "net_spin_μB": 1, "structure": "One P lies between the sites, with 1 P at 2.28 Å and 2 In at 2.73 to 2.93 Å. One Si lies on a 4-fold site of In, with 4 P at 2.24 to 2.33 Å. A 4-fold site of P is empty, 1.51 Å from the P and 6.44 Å from the Si. A 4-fold site of In is empty, 1.33 Å from the P and 4.20 Å from the Si. The two empty sites are 2.56 Å apart. Those two atoms are 5.44 Å apart. Its largest moments, in μB, are 0.33 on P, 0.24 on P and 0.10 on In.", "energy_eV": {"HSE06": 10571.622}, "of_which_Kumagai_Oba_correction_eV": -0.023, "nearest_atoms": ["P 0.15 -0.78 1.25", "Si 0.37 2.73 -2.90", "P -0.70 1.35 -1.50", "P 1.75 -1.62 -1.14", "P 1.66 0.86 1.71", "P -0.88 4.11 -4.26", "P 1.75 4.02 -1.54", "P 1.77 1.40 -4.20", "In -2.20 -0.12 2.86", "In 0.67 -2.89 2.90", "In -2.78 -3.46 -0.24"], "next_state_found": {"method": "HSE06, with r²SCAN's change to the finer mesh in its energy", "higher_by_eV": {"HSE06": 0.02}, "net_spin_μB": 1, "structure": "One Si lies on a 4-fold site of In, with 4 P at 2.26 to 2.33 Å. A 4-fold site of In is empty, 4.17 Å from the Si. Its largest moments, in μB, are 0.76 on P, 0.76 on P and -0.76 on P. With opposed moments it may be a broken-symmetry stand-in, in which case the true spin state and the gaps to other spins may differ."}}, {"method": "HSE06, with r²SCAN's change to the finer mesh in its energy", "charge": 0, "stable_for_fermi_levels_eV": [0.16, 0.44], "net_spin_μB": 2, "structure": "One Si lies on a 4-fold site of In, with 4 P at 2.25 to 2.33 Å. A 4-fold site of In is empty, 4.18 Å from the Si. Its largest moments, in μB, are 0.73 on P and 0.73 on P.", "energy_eV": {"HSE06": 10571.786}, "of_which_Kumagai_Oba_correction_eV": 0, "nearest_atoms": ["Si -0.04 1.48 -1.48", "P -1.21 -2.79 2.79", "P -1.10 0.08 -0.08", "P -1.30 2.85 -2.85", "P 1.35 2.83 -0.17", "P 1.35 0.17 -2.83", "P 1.54 -3.02 -0.03", "P 1.55 0.03 3.02"], "next_state_found": {"method": "HSE06, with r²SCAN's change to the finer mesh in its energy", "higher_by_eV": {"HSE06": 0.0}, "net_spin_μB": 0, "structure": "One Si lies on a 4-fold site of In, with 4 P at 2.25 to 2.33 Å. A 4-fold site of In is empty, 4.18 Å from the Si. Its largest moments, in μB, are 0.74 on P and -0.73 on P. With opposed moments it may be a broken-symmetry stand-in, in which case the true spin state and the gaps to other spins may differ."}}, {"method": "HSE06, with r²SCAN's change to the finer mesh in its energy", "charge": -1, "stable_for_fermi_levels_eV": [0.44, 0.76], "net_spin_μB": 1, "structure": "One Si lies on a 4-fold site of In, with 4 P at 2.25 to 2.34 Å. A 4-fold site of In is empty, 4.17 Å from the Si. Its largest moments, in μB, are 0.74 on P.", "energy_eV": {"HSE06": 10572.224}, "of_which_Kumagai_Oba_correction_eV": 0.184, "nearest_atoms": ["Si -0.04 1.47 -1.48", "P 1.34 -2.77 0.21", "P -1.12 0.10 -0.07", "P -1.26 -2.76 2.82", "P -1.30 2.85 -2.85", "P 1.36 0.15 -2.79", "P 1.35 2.82 -0.17", "P 1.56 0.05 3.03"]}, {"method": "HSE06, with r²SCAN's change to the finer mesh in its energy", "charge": -2, "stable_for_fermi_levels_eV": [0.76, 1.35], "net_spin_μB": 0, "structure": "One Si lies on a 4-fold site of In, with 4 P at 2.24 to 2.33 Å. A 4-fold site of In is empty, 4.17 Å from the Si.", "energy_eV": {"HSE06": 10572.979}, "of_which_Kumagai_Oba_correction_eV": 0.534, "nearest_atoms": ["Si -1.47 -0.04 1.47", "P 0.20 1.31 -2.79", "P 2.79 1.32 -0.19", "P -0.09 -1.13 0.09", "P 2.78 -1.27 -2.79", "P -2.85 -1.30 2.85", "P -2.79 1.36 0.15", "P -0.15 1.36 2.79"]}], "search": {"charges_tried": [-4, -3, -2, -1, 0, 1, 2, 3, 4], "r2SCAN_relaxations_in_the_small_cell": 440, "r2SCAN_relaxations_in_the_main_cell": 109, "HSE06_relaxations": 25}, "host_crystal": {"lattice": "relaxed in r²SCAN", "primitive_cell_Å": ["2.9536 -2.9536 0.0000", "-2.9536 0.0000 -2.9536", "2.9536 2.9536 0.0000"], "atoms_Å": ["In 0.0000 0.0000 0.0000", "P 1.4768 -1.4768 -1.4768"], "static_permittivity_in_r2SCAN_xx_yy_zz": [12.7, 12.7, 12.7], "supercells": {"small": {"atoms": 64, "nearest_image_Å": 11.8}, "main": {"atoms": 216, "nearest_image_Å": 17.7, "matrix": [[-3, -6, -3], [-3, 0, 3], [-3, 0, -3]], "k_point": [0.23, -0.23, -0.25]}, "large": {"atoms": 512, "nearest_image_Å": 23.6}}}, "notes_on_the_results": {"notes_with_values_in_HSE06_unless_they_name_another_method": ["Si_In–v_In(+1) is metastable: in r²SCAN the same atoms are 0.59 eV lower as another defect, which isn't counted and wasn't itself searched. There: One P lies 0.44 Å from a 4-fold site of In, with 2 P at 2.22 Å. One Si lies on a 4-fold site of In, with 4 P at 2.26 to 2.32 Å. A 4-fold site of P is empty, 2.48 Å from the P and 4.90 Å from the Si. Those two atoms are 4.56 Å apart. Of the host's other atoms, these have drawn together: In–In from 4.18 to 3.12 Å. Its largest moments, in μB, are 0.45 on P and 0.18 on P.", "Si_In–v_In(+1) has another spin within 0.1 eV, so its spin is undecided.", "Si_In–v_In(+1) has more of the host's atoms off their sites than at -2, so its further carriers may be held by the rearranged host as much as by the defect.", "Si_In–v_In(0) has another spin within 0.1 eV, so its spin is undecided.", "In r²SCAN, at some Fermi levels, the atoms of Si_In–v_In are lower as another defect of charge +2, which isn't counted. There: One P lies on a 4-fold site of In, with 3 P at 2.25 to 2.37 Å. One Si lies on a 4-fold site of In, with 4 P at 2.29 to 2.41 Å. A 4-fold site of P is empty, 2.59 Å from the P and 4.79 Å from the Si. Those two atoms are 3.98 Å apart. Of the host's other atoms, these have drawn together: In–In from 4.18 to 3.16 Å.", "Si_In–v_In(+2) has a state in which atoms of the host have joined or left their sites to take the further holes, which isn't counted. It would lie under the less positive charges for a Fermi level below 0.57 eV.", "v_In(0) is metastable: in r²SCAN the same atoms are 0.75 eV lower as another defect, which isn't counted and wasn't itself searched. There: One P lies on a 4-fold site of In, with 3 P at 2.27 to 2.28 Å. A 4-fold site of P is empty, 2.61 Å from the P. Of the host's other atoms, these have drawn together: In–In from 4.18 to 3.20 Å and In–In from 4.18 to 3.20 Å. Its largest moments, in μB, are 0.21 on In and 0.21 on In.", "v_In(0) has more of the host's atoms off their sites than at -3, so its further carriers may be held by the rearranged host as much as by the defect.", "v_In(-1) has another spin within 0.1 eV, so its spin is undecided.", "In r²SCAN, at some Fermi levels, the atoms of v_In are lower as another defect of charge +1, which isn't counted. There: One P lies on a 4-fold site of In, with 3 P at 2.27 Å. A 4-fold site of P is empty, 2.64 Å from the P.", "v_In(+1) has a state in which atoms of the host have joined or left their sites to take the further holes, which isn't counted. It would lie under the less positive charges for a Fermi level below 0.85 eV."]}, "run_times": ["search of many r²SCAN relaxations, four at a time, in the small cell, 14 runs (63 to 64 atoms): 718 to 3,533 s each on 16 vCPUs (AMD EPYC).", "r²SCAN relaxation, in the main cell, 111 runs: 4 to 21 s each on one H100.", "HSE06 band edges, in the primitive cell (2 atoms): 10 s on 32 vCPUs (AMD EPYC).", "r²SCAN band edges, in the primitive cell, 2 runs (2 atoms): 5 to 24 s each on 32 vCPUs (AMD EPYC).", "HSE06 relaxation, in the main cell, 26 runs: 12 to 2,895 s each on one H100.", "r²SCAN single point, in the main cell on 2×2×2 k-points, 26 runs: 8 to 16 s each on one H100.", "r²SCAN single point, in the main cell, 10 runs: 4 to 7 s each on one H100.", "r²SCAN relaxation, in the large cell, 6 runs: 12 to 36 s each on one H100."]}